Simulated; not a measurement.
{"formula": "TbPO4", "space_group": "P2_1/c", "property": "band gap under pressure", "method": {"name": "r²SCAN, from cells of slightly less and more volume with the shape and atoms relaxed, at 0 K", "program": "our DFT code", "known_error": "In our tests of r²SCAN on nine mostly stiff crystals without moments, the gap's dE/d ln V was on average 1.0 eV from the measured one and its dE/dP 7 meV per GPa, though a soft crystal's error per GPa can be many times that; none of those tests used our PAW files with 4f in the core."}, "notes": ["With 4f held in the core, the band edges are those of the other electrons, and the real crystal may have a 4f level between them.", "The remaining notes are on the crystal's structure and ground state.", "A real form can lie above another if it is made at high pressure or temperature. DFT can also misrank two forms, as r²SCAN puts rutile above anatase, and hcp Co above bcc.", "Tb is calculated as trivalent, with its 4f electrons held in the core, so their moment and levels are left out. Its PAW file is pslibrary's, regenerated with an added f projector that was set by agreement with VASP.", "Tb's filled 4f level can really lie above the anions' bands, and narrow the gap greatly.", "The gap in r²SCAN is usually too narrow, unless a real 4f level lies inside it."], "values": {"gap_slope_with_pressure_meV_per_GPa": 25.9, "gap_slope_with_log_volume_eV": -3.58, "least_direct_gap_slope_with_log_volume_eV": -4.03, "hydrostatic_bulk_modulus_GPa": 138}, "structure": {"cell": {"a": 6.286, "b": 6.796, "c": 7.929, "beta": 126.08}, "sites": [["Tb", "4e", 0.1871, 0.1533, 0.282], ["P", "4e", 0.3111, 0.6607, 0.1982], ["O", "4e", 0.1196, 0.6626, 0.6154], ["O", "4e", 0.1826, 0.5016, 0.2487], ["O", "4e", 0.344, 0.6001, 0.0279], ["O", "4e", 0.4056, 0.2092, 0.1188]], "relaxed_in": "r²SCAN", "starting_structure": "a calculated one from the Materials Project"}, "ground_state": {"method": "r²SCAN", "program": "our DFT code", "energy_above_hull_meV_per_atom": 29, "band_gap_eV": 6.59, "magnetic_order_without_4f_moments": "none"}, "notes_on_the_results": {"notes": ["With 2% less and more volume (steps of 0.02 in ln V), and the shape and atoms relaxed, the pressure changes by +2.90 and −2.62 GPa, which is a bulk modulus of 138 GPa. Each 1% of volume changes a by 0.29%, b by 0.32% and c by 0.28%, and the angles too.", "The r²SCAN gap changes by +71 meV when squeezed and by −72 meV when stretched, so dE/d ln V is −3.58 eV and dE/dP is 25.9 meV per GPa.", "The least direct gap changes by +82 meV when squeezed and by −79 meV when stretched, so its dE/d ln V is −4.03 eV and its dE/dP is 29.2 meV per GPa.", "The remaining notes are on the crystal's structure and ground state.", "The crystal lies 29 meV per atom above another structure of this formula, a measured one (COD 9001655) in space group I4_1/amd."]}, "run_times": {"this_property": ["Our DFT code, r²SCAN relaxation in a fixed cell, 9 runs (24 atoms, 144 k-points): from 16 s (2 steps) to 34 s (5 steps) on 16 vCPUs (AMD EPYC), summing to 3.6 min.", "Our DFT code, r²SCAN single point with band energies, 3 runs (24 atoms, 36 k-points): from 9 s (bands at 59 k-points) to 10 s (bands at 62 k-points) on 16 vCPUs (AMD EPYC), summing to 28 s.", "Together these used 65 vCPU-minutes."]}}